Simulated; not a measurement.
{"layers_of": "acac", "formula": "C5H7O2", "series": "Only the coverage changes.", "abbreviations": {"acac": "acetylacetonate, C5H7O2"}, "face": "RuAl(110)", "about": "Part of a network of reactions for the thermal atomic layer deposition of RuAl on itself. The slab was cut from the crystal at rev-vdW-DF2's lattice (a = 2.993 Å), and is 6.3 Å thick, with its lowest 50% of atoms held and Al and Ru outermost. In rev-vdW-DF2 its surface energy is 42% above that of the lowest face that was tried, (100), at chemical potentials midway between those of the film's equilibria with its two neighbouring solids. In rev-vdW-DF2's tests of this slab with Cl, CO and an adatom, a finer k-mesh than the energies' moved an energy of adsorption by up to 0.007 eV (0.4%), a wider cell (where the site was the same) by 0.01 eV (0.6%), and more held layers by 0.05 eV (2.7%), where the percentages are of those energies' mean size. The clean slab has no moment in rev-vdW-DF2, but r²SCAN+rVV10 has a magnetic state that is 1 meV an atom lower, which isn't used.", "method": "Plane-wave PAW DFT in our DFT code. rev-vdW-DF2 made the structures and vibrations, from starts that learned potentials proposed, and r²SCAN+rVV10, optB88-vdW and RPBE are single points on those structures. optB88-vdW is close kin to rev-vdW-DF2, so their agreement shows little. RPBE has no dispersion, so it binds large fragments too weakly, to the slab and to each other. A star marks what is adsorbed. Energies are electronic, with no zero-point energy unless they say so. PET-MAD ran with D3 dispersion. The slab is Al56Ru56, with its lowest 56 atoms held, in a cell of 1.77 nm² by 27.5 Å, with a dipole correction. Its k-mesh is 2×2 shifted for structures and 3×3 shifted for energies, which are extrapolated from a Gaussian smearing of 0.2 eV. Each energy had a search for lower electronic states. rev-vdW-DF2's also tested for a magnet, and the other methods have spin only where it found one. Each layer is the lowest that was found with every copy whole and touching the slab, and with no atom of the slab over about 1.8 Å from its site. It has to repeat with the cell, so an order that doesn't fit is missed. Copies may not come within bonding distance, of about 1.25 single bonds, except by metal, Si or B atoms, or as bare P. Nothing here tests a layer against breaking up, or against a compound of the film. The cell holds only a few copies, and some counts can't pack evenly in it. So where the binding jumps, and by how much, depends on the cell as well as on the ligand. ", "known_errors": ["Against 9 binding energies of H, O and small molecules on Ru, Rh and Ir, derived from measurements, the mean absolute error was 0.33 eV (29% of the mean size) in rev-vdW-DF2, 0.49 (43%) in r²SCAN+rVV10, 0.33 (29%) in optB88-vdW and 0.29 (25%) in RPBE. In rev-vdW-DF2, all of them were too strong. RPBE's error is mostly that of NH₃ and two alkanes, which it binds too weakly or not at all. In rev-vdW-DF2, 7 differences between them of over 0.2 eV (0.61 on average) were 25% off, and 100% had the right sign. So rev-vdW-DF2 missed our pass mark (0.2 eV and 25%, with differences under 50% off and 85% right in sign). Trends between faces are barely tested. No measured case had a halogen, a precursor or a large ligand, or was on Mo or a compound.", "Against the 7 densest layers seen in vacuum on Ru and Rh, the mean absolute error was 0.10 of a layer (17% of the mean size) in rev-vdW-DF2, 0.14 (23%) in r²SCAN+rVV10, 0.10 (17%) in optB88-vdW and 0.08 (14%) in RPBE. Ours end where one more molecule binds by under 30 kT, partly at assumed temperatures, and Cl's and Br's were 56% and 31% too dense in rev-vdW-DF2, though slow sticking may limit the measured ones. Against 2 measured falls of binding with coverage on Ru, the mean absolute error was 0.18 eV (41% of the mean size) in rev-vdW-DF2, 0.15 (34%) in r²SCAN+rVV10, 0.18 (40%) in optB88-vdW and 0.07 (16%) in RPBE. So rev-vdW-DF2 met our pass mark (20% in the layers, and 0.2 eV and 50% in the falls). No measured case was of a large ligand, or on Mo or a compound.", "For 42 random fragments and faces, a search twice as long from another seed differed by 0.010 eV a copy on average over 216 counts (4% of their mean change with coverage), and 0.24 at worst, where no atom of the slab had moved by over 0.8 Å. Where one had, it was 0.037 eV a copy on average over 69 counts (11% of their mean change with coverage), and 0.23 at worst.", "In 54 random cases with no spin in the narrower cells, VASP's r²SCAN+rVV10 gave the changes in a copy's mean energy with coverage within 0.011 eV of this program's on average (2.4% of their mean size), and 0.05 eV at worst."], "search": "At each count the learned potential PET-MAD began 48 to 128 relaxations, of ordered and random arrangements and of changes to the lowest. Another learned potential also ranked the lowest, with short anneals. DFT relaxed up to 5 of each count, and a lower one may exist.", "reaction": "5 CH4(g) + 2 H2O(g) → acac* + 8.5 H2(g)", "how_to_read": "A further copy's energy is the mean for those added since the row before. Structures have z from the clean slab's highest atom, and leave out H. Distances between copies leave out H.", "clean_face_in_rev-vdW-DF2": {"sides_Å": [[14.66, 0.0], [-4.89, 12.1]], "repeats_of_its_smallest_cell": 14, "work_function_eV": 4.91, "highest_atoms_Å": "Al 8.55 8.64 -2.13; Al 11.00 5.18 -2.13; Al 13.44 1.73 -2.13; Al 6.11 6.91 -2.13; Al 8.55 3.46 -2.13; Al 11.00 0.00 -2.13; Al 1.22 8.64 -2.13; Al 3.66 5.18 -2.13; Al 6.11 1.73 -2.13; Al 3.66 10.37 -2.13; Al -1.22 6.91 -2.13; Al 1.22 3.46 -2.13; Al 3.67 0.00 -2.13; Al -3.67 10.37 -2.13; Ru 6.11 9.50 -2.13; Ru 8.55 6.05 -2.13; Ru 11.00 2.59 -2.13; Ru 3.67 7.78 -2.13; Ru 6.11 4.32 -2.13; Ru 8.55 0.86 -2.13; Ru -1.22 9.50 -2.13; Ru 1.22 6.05 -2.13; Ru 3.67 2.59 -2.13; Ru 1.22 11.23 -2.13; Ru 11.00 7.78 -2.13; Ru -1.22 4.32 -2.13; Ru 1.22 0.86 -2.13; Ru 8.55 11.23 -2.13; Al 7.33 10.37 0.00; Al 9.77 6.91 0.00; Al 12.22 3.46 0.00; Al 4.89 8.64 0.00; Al 7.33 5.19 0.00; Al 9.78 1.73 0.00; Al 0.00 10.37 0.00; Al 2.44 6.91 0.00; Al 4.89 3.46 0.00; Al 7.33 0.00 0.00; Al -2.45 8.64 0.00; Al 0.00 5.18 0.00; Al 2.44 1.73 0.00; Al 0.00 0.00 0.00; Ru 7.33 7.78 -0.03; Ru 9.77 4.32 -0.03; Ru 12.22 0.87 -0.04; Ru 4.88 6.05 -0.04; Ru 7.33 2.59 -0.03; Ru 4.89 11.23 -0.03; Ru 0.00 7.78 -0.04; Ru 2.45 4.32 -0.03; Ru 4.89 0.86 -0.04; Ru 2.44 9.51 -0.03; Ru -2.44 6.05 -0.03; Ru 0.00 2.59 -0.03; Ru -2.44 11.23 -0.04; Ru 9.77 9.50 -0.03"}, "layers": [{"copies": 1, "per_nm²": 0.6, "each_further_copy_eV": {"rev-vdW-DF2": 3.36, "r²SCAN+rVV10": 3.84, "optB88-vdW": 3.26, "RPBE": 5.92, "range": "2.66 eV, 65% of their mean size (0.58 eV without RPBE)", "signs": "agree"}, "in_rev-vdW-DF2": {"copies_by_their_bonds": {"C to 1 Ru (×3); O to 1 Al; O to 1 Al and 1 Ru": 1}, "bonds_to_the_slab_Å": {"C–Ru": "2.12 to 2.33", "O–Al": "1.84 to 1.94", "O–Ru": "2.18"}, "mean_bader_charge_e": -1.65, "work_function_eV": 4.58, "largest_move_of_a_slab_atom_Å": 0.16, "structure_Å": "C 12.15 8.10 2.90; C 11.42 7.18 1.95; O 10.15 7.66 1.59; C 11.62 5.76 2.06; C 10.54 4.74 1.99; C 9.54 4.70 3.11; O 11.01 3.49 1.60"}}, {"copies": 2, "per_nm²": 1.1, "each_further_copy_eV": {"rev-vdW-DF2": 3.2, "r²SCAN+rVV10": 3.65, "optB88-vdW": 3.09, "RPBE": 5.9, "range": "2.81 eV, 71% of their mean size (0.56 eV without RPBE)", "signs": "agree"}, "mean_of_all_copies_eV": {"rev-vdW-DF2": 3.28, "r²SCAN+rVV10": 3.74, "optB88-vdW": 3.18, "RPBE": 5.91}, "in_rev-vdW-DF2": {"copies_by_their_bonds": {"C to 1 Ru (×3); O to 1 Al and 1 Ru (×2)": 2}, "bonds_to_the_slab_Å": {"C–Ru": "2.13 to 2.33", "O–Al": "1.85 to 1.95", "O–Ru": "2.16 to 2.39"}, "to_the_nearest_other_copy_Å": "2.79", "mean_bader_charge_e": -1.66, "work_function_eV": 4.34, "largest_move_of_a_slab_atom_Å": 0.32, "structure_Å": "C 2.49 2.24 2.87; C 3.25 3.14 1.92; O 4.52 2.64 1.59; C 3.09 4.57 2.04; C 4.23 5.53 2.00; C 5.25 5.46 3.12; O 3.83 6.82 1.68; C 2.39 11.58 2.87; C 1.64 10.68 1.92; O 0.37 11.18 1.59; C 1.80 9.25 2.04; C 0.66 8.29 2.00; C -0.36 8.36 3.12; O 1.05 7.00 1.68"}}, {"copies": 3, "per_nm²": 1.7, "each_further_copy_eV": {"rev-vdW-DF2": 3.63, "r²SCAN+rVV10": 4.06, "optB88-vdW": 3.48, "RPBE": 6.48, "range": "3.00 eV, 68% of their mean size (0.58 eV without RPBE)", "signs": "agree"}, "mean_of_all_copies_eV": {"rev-vdW-DF2": 3.4, "r²SCAN+rVV10": 3.85, "optB88-vdW": 3.28, "RPBE": 6.1}, "in_rev-vdW-DF2": {"copies_by_their_bonds": {"C to 1 Ru (×3); O to 1 Al; O to 1 Al and 1 Ru": 3}, "bonds_to_the_slab_Å": {"C–Ru": "2.12 to 2.34", "O–Al": "1.85 to 1.97", "O–Ru": "2.14 to 2.17"}, "to_the_nearest_other_copy_Å": "2.75 to 3.20", "mean_bader_charge_e": -1.66, "work_function_eV": 4.13, "largest_move_of_a_slab_atom_Å": 0.26, "structure_Å": "C 2.52 2.39 2.97; C 3.28 3.23 1.98; O 4.52 2.69 1.62; C 3.14 4.66 2.04; C 4.29 5.60 1.99; C 5.31 5.53 3.10; O 3.91 6.88 1.64; C -4.97 7.40 2.87; C -4.23 8.33 1.93; O -2.94 7.86 1.62; C -4.46 9.74 2.05; C -3.39 10.77 1.99; C -2.47 10.84 3.19; O -3.84 12.02 1.58; C 2.47 11.56 2.86; C 1.71 10.66 1.91; O 0.43 11.16 1.61; C 1.90 9.23 2.02; C 0.78 8.25 2.00; C -0.12 8.22 3.20; O 1.17 6.98 1.60"}}, {"copies": 4, "per_nm²": 2.3, "each_further_copy_eV": {"rev-vdW-DF2": 3.64, "r²SCAN+rVV10": 3.86, "optB88-vdW": 3.57, "RPBE": 6.63, "range": "3.06 eV, 69% of their mean size (0.29 eV without RPBE)", "signs": "agree"}, "mean_of_all_copies_eV": {"rev-vdW-DF2": 3.46, "r²SCAN+rVV10": 3.85, "optB88-vdW": 3.35, "RPBE": 6.23}, "in_rev-vdW-DF2": {"copies_by_their_bonds": {"C to 1 Ru (×3); O to 1 Al and 1 Ru (×2)": 1, "C to 1 Al and 1 Ru (×2); C to 1 Ru (×2); H to 1 Ru; O to 1 Al and 1 Ru (×2)": 1, "C to 1 Al and 1 Ru; C to 1 Ru (×2); O to 1 Al and 1 Ru; O to 2 Al and 1 Ru": 1, "C to 1 Ru (×3); O to 1 Al; O to 1 Al and 1 Ru": 1}, "bonds_to_the_slab_Å": {"C–Al": "2.19 to 2.53", "C–Ru": "2.11 to 2.38", "H–Ru": "1.86", "O–Al": "1.85 to 2.34", "O–Ru": "2.13 to 2.32"}, "to_the_nearest_other_copy_Å": "2.70 to 3.25", "mean_bader_charge_e": -1.73, "work_function_eV": 3.83, "largest_move_of_a_slab_atom_Å": 0.24, "structure_Å": "C 9.74 2.21 2.84; C 10.46 3.12 1.88; O 11.74 2.63 1.54; C 10.27 4.55 2.03; C 11.35 5.57 1.96; C 12.30 5.62 3.14; O 10.84 6.82 1.60; C 3.75 10.64 3.14; C 4.57 10.12 1.98; O 4.07 8.91 1.50; C 5.98 10.36 1.91; C 7.10 9.34 1.68; C 7.27 8.11 2.50; O 8.27 10.13 1.48; C 0.24 2.36 3.13; C 0.54 3.30 1.99; O -0.55 3.93 1.45; C 1.76 4.12 2.04; C 1.80 5.56 1.90; C 2.66 6.33 2.89; O 0.61 6.23 1.57; C -2.37 9.29 2.95; C -1.62 10.16 1.97; O -0.37 9.65 1.62; C -1.81 11.58 2.04; C -0.71 12.57 1.98; C 0.27 12.61 3.12; O -1.17 13.83 1.59"}}, {"copies": 5, "per_nm²": 2.8, "each_further_copy_eV": {"rev-vdW-DF2": 4.02, "r²SCAN+rVV10": 4.67, "optB88-vdW": 3.76, "RPBE": 7.41, "range": "3.65 eV, 74% of their mean size (0.91 eV without RPBE)", "signs": "agree"}, "mean_of_all_copies_eV": {"rev-vdW-DF2": 3.57, "r²SCAN+rVV10": 4.02, "optB88-vdW": 3.43, "RPBE": 6.47}, "in_rev-vdW-DF2": {"copies_by_their_bonds": {"C to 1 Ru (×3); O to 1 Al and 1 Ru (×2)": 2, "C to 1 Ru (×3); O to 1 Al; O to 2 Al and 1 Ru": 1, "C to 1 Ru (×3); O to 1 Al; O to 1 Al and 1 Ru": 1, "C to 1 Ru (×3); O to 1 Al and 1 Ru; O to 2 Al and 1 Ru": 1}, "bonds_to_the_slab_Å": {"C–Ru": "2.10 to 2.36", "O–Al": "1.84 to 2.21", "O–Ru": "2.13 to 2.36"}, "to_the_nearest_other_copy_Å": "2.69 to 2.92", "mean_bader_charge_e": -1.66, "work_function_eV": 3.69, "largest_move_of_a_slab_atom_Å": 0.36, "structure_Å": "C 2.76 2.32 3.02; C 3.36 3.22 1.98; O 4.58 2.72 1.54; C 3.19 4.64 2.05; C 4.28 5.64 1.97; C 5.20 5.76 3.16; O 3.80 6.88 1.56; C 6.92 1.46 3.25; C 7.85 2.03 2.21; O 9.00 1.35 1.99; C 7.80 3.43 1.96; C 9.04 4.24 1.84; C 9.95 4.25 3.05; O 8.67 5.51 1.32; C -4.86 7.70 3.10; C -4.15 8.47 2.02; O -2.90 7.94 1.67; C -4.33 9.89 2.03; C -3.22 10.87 1.95; C -2.28 10.89 3.14; O -3.70 12.12 1.56; C 3.83 10.43 2.76; C 2.58 10.09 2.01; O 1.83 11.10 1.46; C 1.94 8.83 2.11; C 0.52 8.48 2.07; C -0.05 7.87 3.33; O -0.35 9.34 1.47; C 12.24 0.58 3.11; C 12.57 1.49 1.96; O 11.49 2.16 1.40; C 13.78 2.32 2.05; C 13.83 3.77 1.95; C 14.52 4.56 3.02; O 12.67 4.45 1.54"}}, {"copies": 6, "per_nm²": 3.4, "each_further_copy_eV": {"rev-vdW-DF2": 5.9, "r²SCAN+rVV10": 6.19, "optB88-vdW": 5.61, "RPBE": 8.49, "range": "2.88 eV, 44% of their mean size (0.58 eV without RPBE)", "signs": "agree"}, "mean_of_all_copies_eV": {"rev-vdW-DF2": 3.96, "r²SCAN+rVV10": 4.38, "optB88-vdW": 3.8, "RPBE": 6.8}, "in_rev-vdW-DF2": {"copies_by_their_bonds": {"C to 1 Ru (×3); O to 1 Al; O to 1 Al and 1 Ru": 2, "C to 1 Al and 1 Ru (×2); C to 1 Ru; O to 1 Al and 1 Ru; O to 1 Al and 2 Ru": 1, "O to 1 Al and 1 Ru": 1, "C to 1 Ru (×3); O to 1 Al and 1 Ru (×2)": 1, "C to 1 Ru (×3); O to 1 Al and 1 Ru; O to 2 Al and 1 Ru": 1}, "bonds_to_the_slab_Å": {"C–Al": "2.45 to 2.53", "C–Ru": "2.08 to 2.40", "O–Al": "1.84 to 2.15", "O–Ru": "2.10 to 2.36"}, "to_the_nearest_other_copy_Å": "2.39 to 2.82", "mean_bader_charge_e": -1.51, "work_function_eV": 4.16, "largest_move_of_a_slab_atom_Å": 0.41, "structure_Å": "C 2.64 2.32 3.17; C 3.21 3.09 2.01; O 4.41 2.57 1.55; C 3.08 4.51 2.02; C 4.26 5.39 1.98; C 5.19 5.24 3.16; O 3.92 6.68 1.69; C 3.64 10.84 3.07; C 4.38 10.24 1.90; O 3.83 9.06 1.44; C 5.81 10.28 1.81; C 6.63 9.01 1.81; C 6.64 8.32 3.14; O 7.88 9.38 1.30; C -4.67 7.68 2.97; C -3.88 8.49 1.99; O -2.67 7.88 1.63; C -3.98 9.92 2.05; C -2.89 10.91 1.91; C -1.82 11.00 2.96; O -3.41 12.15 1.51; C 2.37 7.55 3.93; C 1.15 7.67 3.07; O 1.25 7.23 1.80; C -0.07 8.05 3.55; C -0.36 8.48 4.92; C -1.81 8.33 5.35; O 0.47 8.93 5.73; C 14.32 4.63 3.04; C 13.74 3.73 1.99; O 12.52 4.23 1.55; C 13.96 2.31 2.02; C 12.86 1.31 1.95; C 11.94 1.32 3.15; O 13.32 0.05 1.60; C 6.47 1.44 3.09; C 7.39 2.02 2.07; O 8.20 1.10 1.40; C 7.86 3.37 2.05; C 9.28 3.78 2.02; C 9.80 4.43 3.28; O 10.16 2.89 1.47"}}, {"copies": 7, "per_nm²": 3.9, "each_further_copy_eV": {"rev-vdW-DF2": 7.91, "r²SCAN+rVV10": 8.54, "optB88-vdW": 7.55, "RPBE": 11.31, "range": "3.76 eV, 43% of their mean size (0.99 eV without RPBE)", "signs": "agree"}, "mean_of_all_copies_eV": {"rev-vdW-DF2": 4.52, "r²SCAN+rVV10": 4.97, "optB88-vdW": 4.33, "RPBE": 7.45}, "in_rev-vdW-DF2": {"copies_by_their_bonds": {"C to 1 Ru; H to 1 Ru; O to 1 Al": 1, "C to 1 Al and 1 Ru; C to 1 Al and 2 Ru; C to 1 Ru; O to 1 Al and 1 Ru (×2)": 1, "C to 1 Al and 1 Ru (×3); C to 1 Ru; H to 1 Ru; O to 1 Al and 1 Ru (×2)": 1, "O to 1 Al; O to 1 Ru": 1, "C to 1 Ru (×2); O to 1 Al; O to 2 Al and 1 Ru": 1, "C to 1 Ru (×3); O to 1 Al and 1 Ru (×2)": 1, "C to 1 Ru; H to 1 Ru; O to 1 Al (×2)": 1}, "bonds_to_the_slab_Å": {"C–Al": "2.08 to 2.50", "C–Ru": "2.11 to 2.47", "H–Ru": "1.76 to 1.91", "O–Al": "1.85 to 2.02", "O–Ru": "2.10 to 2.34"}, "to_the_nearest_other_copy_Å": "2.52 to 2.74", "mean_bader_charge_e": -1.41, "work_function_eV": 3.26, "largest_move_of_a_slab_atom_Å": 0.33, "structure_Å": "C 6.13 7.25 4.31; C 4.96 7.07 3.37; O 4.05 7.91 3.42; C 4.91 5.92 2.46; C 5.15 4.62 2.93; C 5.39 4.30 4.39; O 5.07 3.58 2.16; C 7.86 2.41 3.21; C 8.24 2.94 1.85; O 9.63 2.73 1.62; C 7.97 4.37 1.53; C 8.97 5.43 1.86; C 9.47 5.42 3.28; O 8.60 6.75 1.54; C 5.11 10.92 2.44; C 6.18 10.35 1.61; O 6.18 8.94 1.53; C 7.49 11.09 1.62; C 8.73 10.25 1.80; C 8.74 9.37 3.02; O 9.86 10.98 1.59; C 12.61 6.34 4.58; C 12.41 5.41 3.39; O 12.29 5.94 2.25; C 12.24 4.06 3.78; C 11.98 2.88 3.10; C 11.50 1.72 3.92; O 12.15 2.66 1.83; C 1.85 5.14 3.94; C 1.27 4.70 2.63; O 0.19 5.25 2.22; C 1.82 3.56 1.94; C 0.72 2.52 1.86; C 0.16 2.08 3.18; O 1.11 1.39 1.15; C -2.48 9.24 2.81; C -1.74 10.07 1.80; O -0.48 9.56 1.50; C -1.92 11.48 1.84; C -0.82 12.47 1.92; C -0.22 12.56 3.30; O -1.20 13.70 1.44; C 2.35 10.79 4.32; C 2.23 10.74 2.81; O 2.37 11.86 2.19; C 2.18 9.55 2.05; C 1.63 8.35 2.52; C 0.90 8.20 3.81; O 1.65 7.29 1.77"}}, {"copies": 8, "per_nm²": 4.5, "mean_of_all_copies_eV": {"rev-vdW-DF2": 5.03, "r²SCAN+rVV10": 5.48, "optB88-vdW": 4.82, "RPBE": 8.0}, "in_rev-vdW-DF2": {"copies_by_their_bonds": {"C to 1 Al and 1 Ru (×2); C to 1 Ru; O to 1 Al and 1 Ru (×2)": 2, "C to 1 Al and 1 Ru; C to 1 Ru (×2); O to 1 Al and 1 Ru (×2)": 1, "O to 1 Al; O to 1 Ru": 1, "C to 1 Ru (×2); O to 1 Al; O to 1 Al and 2 Ru": 1, "C to 1 Ru; H to 1 Ru; O to 1 Al and 1 Ru; O to 2 Al and 1 Ru": 1, "C to 1 Al and 1 Ru; C to 1 Ru; O to 1 Al and 1 Ru; O to 1 Ru": 1, "O to 1 Al": 1}, "bonds_to_the_slab_Å": {"C–Al": "2.13 to 2.53", "C–Ru": "2.14 to 2.31", "H–Ru": "1.90", "O–Al": "1.84 to 1.99", "O–Ru": "2.08 to 2.39"}, "to_the_nearest_other_copy_Å": "2.46 to 2.66", "mean_bader_charge_e": -1.38, "work_function_eV": 3.25, "largest_move_of_a_slab_atom_Å": 1.13, "structure_Å": "C 6.43 6.82 3.48; C 6.82 6.54 2.06; O 6.30 5.36 1.52; C 8.20 6.74 1.80; C 9.15 5.55 1.79; C 9.44 4.94 3.15; O 10.31 6.01 1.18; C 10.36 -0.83 3.24; C 10.65 -0.34 1.85; O 12.04 -0.61 1.55; C 10.49 1.13 1.60; C 11.52 2.07 1.97; C 12.24 1.92 3.28; O 11.28 3.40 1.64; C 3.54 -1.56 3.39; C 3.69 -0.76 2.12; O 4.97 -0.67 1.60; C 2.91 0.40 2.00; C 3.71 1.62 1.75; C 4.60 1.89 2.93; O 2.72 2.62 1.49; C 7.38 -0.91 4.45; C 7.62 0.17 3.43; O 7.49 -0.09 2.17; C 7.85 1.43 3.98; C 7.42 2.61 3.35; C 6.87 3.64 4.31; O 7.36 2.80 2.10; C 10.54 8.21 3.33; C 10.37 9.16 2.17; O 11.52 9.53 1.49; C 9.28 10.11 2.18; C 9.48 11.45 2.72; C 9.49 11.62 4.21; O 9.75 12.43 1.99; C 1.55 9.03 2.27; C 0.37 8.23 1.84; O -0.60 9.01 1.19; C -0.14 7.34 2.86; C -1.36 6.74 2.77; C -1.80 5.73 3.79; O -2.15 6.97 1.74; C 0.94 3.60 4.10; C 0.82 3.76 2.61; O 0.06 2.97 2.02; C 1.42 4.90 1.88; C 2.82 5.27 2.01; C 3.66 4.74 3.12; O 3.21 6.55 1.64; C 3.07 7.74 4.69; C 4.34 8.49 4.27; O 4.56 8.65 3.00; C 5.07 8.94 5.37; C 6.41 9.40 5.62; C 6.71 9.88 7.03; O 7.36 9.41 4.80"}}], "denser_layers": "The search stopped once further copies bound over 3.5 eV more weakly than a lone one on PET-MAD. Beyond 6 in the cell further copies bind over 3.5 eV more weakly than a lone one in rev-vdW-DF2, so those rows are forced packings. A real layer may saturate well before that, or take up more by rebuilding the face further.", "whether_the_methods_agree_on_further_copies": {"margin_eV": 0.05, "on_each_member's_sign": {"agree": 7, "disagree": 0}, "on_each_pair's_order": {"agree": 18, "disagree": 1, "too_close_to_tell": 2}}, "doubts": ["Some of these results are doubtful; see the notes after them."], "notes_on_the_results": {"doubts": ["With 8 in the cell, atoms of the slab move by up to 1.1 Å, which the listed structures don't show. So those energies include a lifting of atoms or a rebuilding of the face, which wasn't searched for itself. They can lie several eV a cell above the lowest, so no further copy's energy is listed between such a row and the next."]}, "run_times": ["a search for a fragment's layers with the learned potential PET-MAD (238 atoms): 5,561 s on 16 vCPUs (Intel Xeon).", "anneals by molecular dynamics, and relaxations with a learned potential, and not DFT, 8 runs (126 to 224 atoms): 118 to 142 s each on one shared H100.", "relaxations with a learned potential, and not DFT, 8 runs (126 to 224 atoms): 2 to 6 s each on one shared H100.", "rev-vdW-DF2 relaxation of a slab in our DFT code, 35 runs (112 to 224 atoms): 59 to 2,202 s each on 16 vCPUs (AMD EPYC, Intel Xeon).", "a run of our DFT code that needed more memory (126 atoms): 1,107 s on 16 vCPUs (Intel Xeon).", "rev-vdW-DF2 single point on a slab in our DFT code, with a search for lower electronic states, 3 runs (126 to 224 atoms): 374 to 621 s each on 32 vCPUs (AMD EPYC).", "r²SCAN+rVV10 single point on a slab in our DFT code, with a search for lower electronic states, 7 runs (112 to 196 atoms): 235 to 982 s each on 16 vCPUs (AMD EPYC, Intel Xeon).", "optB88-vdW single point on a slab in our DFT code, with a search for lower electronic states, 7 runs (112 to 196 atoms): 118 to 483 s each on 16 vCPUs (AMD EPYC, Intel Xeon).", "RPBE single point on a slab in our DFT code, with a search for lower electronic states, 7 runs (112 to 196 atoms): 63 to 316 s each on 16 vCPUs (AMD EPYC, Intel Xeon).", "rev-vdW-DF2 single point on a slab in our DFT code, with a search for lower electronic states, 7 runs (112 to 196 atoms): 66 to 967 s each on 16 vCPUs (AMD EPYC, Intel Xeon).", "r²SCAN+rVV10 single point on a slab in our DFT code, with a search for lower electronic states, 2 runs (210 to 224 atoms): 214 to 431 s each on 32 vCPUs (AMD EPYC).", "optB88-vdW single point on a slab in our DFT code, with a search for lower electronic states, 2 runs (210 to 224 atoms): 68 to 289 s each on 32 vCPUs (Intel Xeon).", "RPBE single point on a slab in our DFT code, with a search for lower electronic states, 2 runs (210 to 224 atoms): 61 to 123 s each on 32 vCPUs (Intel Xeon)."]}